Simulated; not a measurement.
{"formula": "CuMg14ZnO16", "space_group": "P4/mmm", "property": "band gap and magnetic moments under pressure", "method": {"name": "r²SCAN, from cells of slightly less and more volume with the shape and atoms relaxed, at 0 K", "program": "dft", "known_error": "In our tests of r²SCAN on nine mostly stiff crystals without moments, the gap's dE/d ln V was on average 1.0 eV from the measured one and its dE/dP 7 meV per GPa, though a soft crystal's error per GPa can be many times that, and those tests say nothing of a magnet's slopes."}, "notes": ["The remaining notes are on the crystal's structure and ground state.", "r²SCAN can choose the wrong magnetic order, or give one to a crystal that really has none."], "caution": "The crystal's structure or ground state is in some doubt; see the notes after the results.", "values": {"gap_slope_with_pressure_meV_per_GPa": -7.7, "gap_slope_with_log_volume_eV": 1.3, "least_direct_gap_slope_with_log_volume_eV": null, "log_moment_slope_with_log_volume": null, "hydrostatic_bulk_modulus_GPa": 168}, "structure": {"cell": {"a": 8.431, "c": 4.202}, "sites": [["Cu", "1a", 0, 0, 0], ["Mg", "2f", 0, 0.5, 0], ["Mg", "4j", 0.2495, 0.2495, 0], ["Mg", "4m", 0.2495, 0, 0.5], ["Mg", "4o", 0.2498, 0.5, 0.5], ["Zn", "1c", 0.5, 0.5, 0], ["O", "1b", 0, 0, 0.5], ["O", "1d", 0.5, 0.5, 0.5], ["O", "2e", 0, 0.5, 0.5], ["O", "4k", 0.2498, 0.2498, 0.5], ["O", "4l", 0.2523, 0, 0], ["O", "4n", 0.2469, 0.5, 0]], "relaxed_in": "r²SCAN", "starting_structure": "a calculated one from the Alexandria database"}, "ground_state": {"method": "r²SCAN", "program": "dft", "energy_above_hull_meV_per_atom": 22, "band_gap_eV": 0.54, "magnetic_order": "antiferromagnetic"}, "notes_on_the_results": {"notes": ["With 2% less and more volume (steps of 0.02 in ln V), and the shape and atoms relaxed, in the same magnetic order, the pressure changes by +3.51 and −3.22 GPa, which is a bulk modulus of 168 GPa. Each 1% of volume changes a by 0.34% and c by 0.32%.", "The r²SCAN gap changes by −25 meV when squeezed and by +27 meV when stretched, so dE/d ln V is 1.30 eV and dE/dP is −7.7 meV per GPa.", "The least direct gap is given no slope, since the cell folds the bands of a smaller one.", "The moments are too weak for a slope, at 0.028 μB per atom. From the squeezed cell to the stretched one, the integral of the spin density's size is 0.028, 0.028 and 0.028 μB per atom.", "The remaining notes are on the crystal's structure and ground state.", "A distortion to a lower symmetry strains the crystal by up to 0.9% and shifts atoms by up to 0.07 Å, which is averaged out in the structure that is given.", "Without a U, the gap in r²SCAN of a compound with moments on an open d shell can be several times too narrow."]}, "run_times": {"this_property": ["r²SCAN relaxation in a fixed cell, 6 runs (64 atoms, 96 k-points, spin-polarised): from 72 s (4 steps) to 1.8 min (5 steps) on 16 vCPUs, summing to 8.6 min.", "r²SCAN single point with band energies, 3 runs (64 atoms, 96 k-points, bands at 41 k-points, spin-polarised): 51 to 98 s each on 16 vCPUs, summing to 3.4 min.", "Together these used 3.2 vCPU-hours."]}}